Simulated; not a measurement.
{"formula": "C10H8Br2N2Pd", "space_group": "C2/c", "property": "spin–orbit splittings at the band edges", "method": {"name": "r²SCAN with spin–orbit coupling", "program": "dft", "known_error": "In our tests on 11 semiconductors with no atom heavier than tellurium, r²SCAN's split-off energies were typically 5% under the measured ones (in Carrier and Wei, arXiv:cond-mat/0403409), while its gaps are usually too narrow, and its spin splittings have had only one test against measurement (Sakano et al., arXiv:1205.3005)."}, "notes": ["The bands, and so the gap, were made self-consistent with spin–orbit coupling, with no atom moved.", "The crystal has an inversion, which with time reversal keeps every level twofold, so no band's spins are split.", "Coordinates of k are in the reciprocal axes of the conventional cell.", "The remaining notes are on the crystal's structure and ground state.", "In a crystal of molecules, the gap in r²SCAN+rVV10 was typically 35 to 45% narrower than by G₀W₀ in our tests."], "structure": {"cell": {"a": 16.785, "b": 9.354, "c": 7.197, "beta": 110.89}, "sites": [["N", "8f", 0.0776, 0.0346, 0.3841], ["H", "8f", 0.0566, 0.3245, 0.8665], ["H", "8f", 0.1817, 0.151, 0.5544], ["H", "8f", 0.2001, 0.3065, 0.1214], ["H", "8f", 0.2321, 0.4359, 0.7881], ["Pd", "4e", 0, 0.2013, 0.25], ["C", "8f", 0.0425, 0.0962, 0.8258], ["C", "8f", 0.0857, 0.2206, 0.9101], ["C", "8f", 0.1568, 0.0437, 0.5182], ["C", "8f", 0.1668, 0.2102, 0.0526], ["C", "8f", 0.2037, 0.0765, 0.1048], ["Br", "8f", 0.0998, 0.3859, 0.4288]], "relaxed_in": "r²SCAN+rVV10", "starting_structure": "a measured one from the Crystallography Open Database"}, "values": {"r²SCAN_gap_without_the_coupling_eV": 2.17, "r²SCAN_gap_with_the_coupling_eV": 2.13, "valence_top_at": "near k = (0.03, 0.31, 0)", "conduction_bottom_at": "near k = (0.22, 0.06, −0.25)", "valence_spin_splitting_meV": 0, "valence_spin_splitting_coefficient_α_eV_Å": 0, "conduction_spin_splitting_meV": 0, "conduction_spin_splitting_coefficient_α_eV_Å": 0}, "ground_state": {"method": "r²SCAN+rVV10", "program": "dft", "energy_above_hull_meV_per_atom": 240, "magnetic_order": "none"}, "notes_on_the_results": {"notes": ["Without the coupling, neither edge is a threefold level that lies clear of the other bands, so no split-off energy is given."]}, "run_times": {"this_property": ["r²SCAN single point, 2 runs (46 atoms): 9 s (24 k-points) and 13 s (80 k-points) on 16 vCPUs (AMD EPYC).", "r²SCAN single point with band energies, 2 runs (46 atoms, 24 k-points): 13 s (bands at 24 k-points) and 19 s (bands at 64 k-points) on 16 vCPUs (AMD EPYC).", "r²SCAN+SOC single point with band energies (46 atoms, 24 k-points, with a search for the band edges over many further k-points): 29 s on 16 vCPUs (AMD EPYC).", "Together these used 22 vCPU-minutes."]}}